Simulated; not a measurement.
{"formula": "Y12Ru6Sn", "space_group": "Im-3", "property": "magnetic moments under pressure", "method": {"name": "r²SCAN, from cells of slightly less and more volume with the shape and atoms relaxed, at 0 K", "program": "dft", "known_error": "In our tests of r²SCAN on three strongly magnetic metals, the net moment's fall with pressure was within 12% of the measured one in two of them, but three times too small in YFe₂, and in 29 crystals whose d ln m/d ln V was 1 or more, another meta-GGA found no magnetic order in half, and typically differed by a factor of two in the rest."}, "notes": ["The values leave out spin–orbit coupling."], "caution": "Some of these results are doubtful; see the notes after them.", "structure": {"cell": {"a": 9.867}, "sites": [["Y", "24g", 0, 0.1938, 0.2982], ["Ru", "12e", 0.1217, 0, 0.5], ["Sn", "2a", 0, 0, 0]], "relaxed_in": "r²SCAN", "starting_structure": "a calculated one from the Alexandria database"}, "values": {"log_moment_slope_with_log_volume": 5.3, "hydrostatic_bulk_modulus_GPa": 63.4}, "ground_state": {"method": "r²SCAN", "program": "dft", "energy_above_hull_meV_per_atom": 69, "magnetic_order": "ferromagnetic", "kind_of_order_is_decided_in_this_method": false}, "notes_on_the_results": {"notes": ["With 2% less and more volume (steps of 0.02 in ln V), and the shape and atoms relaxed, in the same magnetic order, the pressure changes by +1.33 and −1.21 GPa, which is a bulk modulus of 63.4 GPa.", "The integral of the spin density's size, which is 0.12 μB per atom, changes by −10.74% when squeezed and by +10.47% when stretched, so d ln m/d ln V is 5.30. The net moment changes by −0.195 and +0.179 μB per formula unit.", "Its elastic constants didn't settle whether the structure is mechanically stable, and these results are for it with its symmetry kept.", "The remaining notes are on the crystal's structure and ground state.", "The magnetic order is undecided, since the lowest states are too close to rank with confidence. DFT often gives a metal weak moments that the real one lacks, so this one's may not be real."]}, "run_times": {"this_property": ["r²SCAN relaxation in a fixed cell, 3 runs (19 atoms, 6×6×6 k-mesh, spin-polarised): from 35 s (5 steps) to 1.8 min (3 steps) on 16 vCPUs, summing to 3.3 min."]}}